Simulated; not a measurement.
{"formula": "C10H18BrNO4S", "space_group": "P2_1", "property": "spin–orbit splittings at the band edges", "method": {"name": "r²SCAN with spin–orbit coupling", "program": "dft", "known_error": "In our tests on 11 semiconductors with no atom heavier than tellurium, r²SCAN's split-off energies were typically 5% under the measured ones (in Carrier and Wei, arXiv:cond-mat/0403409), while its gaps are usually too narrow, and its spin splittings have had only one test against measurement (Sakano et al., arXiv:1205.3005)."}, "notes": ["The bands, and so the gap, were made self-consistent with spin–orbit coupling, with no atom moved.", "Coordinates of k are in the reciprocal axes of the conventional cell.", "The remaining notes are on the crystal's structure and ground state.", "In a crystal of molecules, the gap in r²SCAN+rVV10 was typically 35 to 45% narrower than by G₀W₀ in our tests."], "values": {"r²SCAN_gap_without_the_coupling_eV": 3.72, "r²SCAN_gap_with_the_coupling_eV": 3.72, "valence_top_at": "near k = (0.04, 0.46, −0.5)", "conduction_bottom_at": "zone-boundary point k = (0, 0, 0.5)", "valence_spin_splitting_meV": 1, "conduction_spin_splitting_meV": 0, "conduction_spin_splitting_coefficient_α_eV_Å": "under 0.05"}, "structure": {"cell": {"a": 7.188, "b": 6.941, "c": 12.831, "beta": 103.94}, "sites": [["C", "2a", 0.0214, 0, 0.2881], ["C", "2a", 0.0325, 0.7136, 0.7281], ["C", "2a", 0.1356, 0.9198, 0.2077], ["C", "2a", 0.1559, 0.386, 0.7029], ["C", "2a", 0.1677, 0.028, 0.4982], ["C", "2a", 0.186, 0.7193, 0.2551], ["C", "2a", 0.1909, 0.9675, 0.3895], ["C", "2a", 0.224, 0.754, 0.3764], ["C", "2a", 0.316, 0.0455, 0.2328], ["C", "2a", 0.3644, 0.0625, 0.3563], ["H", "2a", 0.041, 0.964, 0.5172], ["H", "2a", 0.0604, 0.9174, 0.1232], ["H", "2a", 0.0682, 0.6183, 0.2287], ["H", "2a", 0.0922, 0.3088, 0.2909], ["H", "2a", 0.1265, 0.7539, 0.6761], ["H", "2a", 0.1282, 0.2334, 0.6863], ["H", "2a", 0.1546, 0.1845, 0.5016], ["H", "2a", 0.198, 0.2968, 0.034], ["H", "2a", 0.2115, 0.4454, 0.6375], ["H", "2a", 0.2698, 0.3968, 0.7756], ["H", "2a", 0.271, 0.1851, 0.9354], ["H", "2a", 0.2937, 0.9858, 0.5604], ["H", "2a", 0.2851, 0.1867, 0.1961], ["H", "2a", 0.3116, 0.4256, 0.9576], ["H", "2a", 0.3776, 0.2123, 0.3836], ["H", "2a", 0.4352, 0.26, 0.0435], ["H", "2a", 0.4314, 0.9825, 0.2027], ["H", "2a", 0.4983, -0.0079, 0.396], ["O", "2a", 0.0304, 0.7695, 0.9314], ["O", "2a", 0.2205, 0.9839, 0.8466], ["O", "2a", 0.2679, 0.6329, 0.4456], ["O", "2a", 0.3279, 0.6571, 0.8943], ["N", "2a", 0.3043, 0.2926, 0.9927], ["S", "2a", 0.1605, 0.7855, 0.8605], ["Br", "2a", 0.4059, 0.5928, 0.2186]], "relaxed_in": "r²SCAN+rVV10", "starting_structure": "a measured one from the Crystallography Open Database"}, "ground_state": {"method": "r²SCAN+rVV10", "program": "dft", "energy_above_hull_meV_per_atom": 155, "magnetic_order": "none"}, "notes_on_the_results": {"notes": ["Without the coupling, neither edge is a threefold level that lies clear of the other bands, so no split-off energy is given.", "Spins at the valence edge: the band's two branches lie 1.2 meV apart. The edge lies 0.053 Å⁻¹ from the zone-boundary point k = (0, 0.5, 0.5), where time reversal makes them meet, and 3.7 meV higher than the band there. That is more than the splitting, so the edge has been moved by something else, and no linear coefficient describes it.", "Spins at the conduction edge: the band's two branches lie within 1 meV of each other. Near the zone-boundary point k = (0, 0, 0.5) they have no splitting that is linear in k, or one with a coefficient under 0.05 eV Å. The fit gives about 0.008, which is too small to be resolved here."]}, "run_times": {"this_property": ["r²SCAN single point, 2 runs (70 atoms): 17 s (18 k-points) and 36 s (72 k-points) on 16 vCPUs (Intel Xeon).", "r²SCAN single point with band energies, 3 runs (70 atoms, 18 k-points): from 28 s (bands at 23 k-points) to 41 s (bands at 70 k-points) on 16 vCPUs (Intel Xeon), summing to 1.7 min.", "r²SCAN+SOC single point with band energies (70 atoms, 18 k-points, with a search for the band edges over many further k-points): 3.0 min on 16 vCPUs (AMD EPYC).", "Together these used 90 vCPU-minutes."]}}